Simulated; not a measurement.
{"material": "β-Al₀.₂₅Ga₁.₇₅O₃/β-Al₀.₅In₀.₂₅Ga₁.₂₅O₃ on β-Ga₂O₃(−201)", "family": "junctions of β-Ga₂O₃'s alloys", "design": {"substrate": "beta-Ga2O3", "face": "-201", "first": "beta-Al0.25Ga1.75O3", "second": "beta-Al0.5In0.25Ga1.25O3"}, "junction": "β-Al₀.₂₅Ga₁.₇₅O₃/β-Al₀.₅In₀.₂₅Ga₁.₂₅O₃ on β-Ga₂O₃(−201)", "structure": "β-gallia", "substrate": "β-Ga₂O₃", "face": "(−201)", "method": {"program": "dft", "version": "0.2.0 for most permittivities and relaxations of superlattices", "settings": "PAW at 520 eV. Each layer is relaxed in r²SCAN as a strained bulk crystal. Its band edges are those of a dielectric-dependent hybrid, which is PBE0 with its share of exact exchange set once to the inverse of the layer's electronic permittivity in r²SCAN. r²SCAN adds the shifts from a finer k-mesh and from spin–orbit coupling. The potentials at the atoms of an r²SCAN superlattice line up the two layers, whose middles are held while the interfaces relax, and the barriers are the mean of its two interfaces'."}, "check_against_measurements": {"summary": "The barrier for electrons was compared with 10 measured junctions of β-(Al,Ga)₂O₃ on β-Ga₂O₃ (Bhuiyan et al., 2020, 2021 and 2023; Wakabayashi et al., 2018), each a valence offset from photoemission plus measured gaps, with up to 52% Al, which was rounded to eighths. Its mean error was 0.07 eV in a value and 0.12 eV in a change between two junctions, but nine of the ten come from one laboratory and are uncertain by 0.15 to 0.2 eV, and four are on (100), which isn't offered here since its calculated value depends by up to 0.2 eV on where the alloy's cell is cut. The barrier for holes, on which the type of alignment rests, failed its check, and the face's effect, alloys with In or more Al, other substrates and the gaps are unchecked.", "properties": {"barrier for electrons": {"bar": "met", "least_change_taken_as_resolved": "0.2 eV"}}, "failed": {"barrier for holes": "an error in a change of 0.133 eV, against a bar of 0.06 and 0.125 for predicting no change"}}, "warnings": "An alloy is one small ordered cell, the interfaces are undoped, and the atoms don't vibrate. Whether a layer could be grown, or would relax its strain, separate or take another structure, is untested.", "definitions": "The barrier for electrons is the second layer's conduction edge less the first's, and that for holes is the first's valence edge less the second's. Of the four methods, the last is the result, and the only one that the check against measurements speaks of. The substrate only sets the lattice in the plane. Strain is positive under tension, against a lattice that in an alloy is interpolated linearly between calculated ones.", "barriers_from_the_first_layer_into_the_second_eV": {"r²SCAN": {"electrons": 0.107, "holes": -0.195}, "HSE06": {"electrons": 0.076, "holes": -0.199}, "dielectric-dependent hybrid": {"electrons": 0.096, "holes": -0.16}, "that hybrid with spin–orbit coupling": {"electrons": 0.096, "holes": -0.16}}, "calculated_alignment": "between straddling and staggered, as one barrier is under 0.1 eV", "layers": [{"material": "β-Al₀.₂₅Ga₁.₇₅O₃", "is_an_ordered_model_of_an_alloy": true, "strains_along_the_cell_vectors_in_the_plane_percent": [0.47, 0.53], "principal_strains_in_the_plane_percent": [0.47, 0.53], "strain_along_the_growth_percent": -0.39, "mean_bonds_A": {"Al–O": 1.949, "Ga–O": 1.999, "Ga–O in tetrahedra": 1.846}, "electronic_permittivity_r2scan": 3.67, "share_of_exact_exchange": 0.272, "orbitals_of_the_edges_r2scan": {"valence": {"O 2p": 0.984, "Ga 3d": 0.011}, "conduction": {"O 2s": 0.313, "O 2p": 0.026, "Al 3s": 0.04, "Ga 4s": 0.609, "Ga 4p": 0.011}}, "gap_eV": {"r²SCAN": 3.155, "HSE06": 4.294, "dielectric-dependent hybrid": 5.246, "that hybrid with spin–orbit coupling": 5.247}, "structure_before_relaxing_A": {"symbols": ["O", "O", "O", "O", "O", "O", "O", "O", "O", "O", "O", "O", "Al", "Ga", "Ga", "Ga", "Ga", "Ga", "Ga", "Ga"], "cell": [[14.736743, 0.0, 0.0], [0.0, 3.039, 0.0], [3.402257, 0.0, 4.657351]], "positions": [[3.287746, 0.0, 1.010645], [10.656118, 1.5195, 1.010645], [13.053677, 0.0, 1.024617], [5.685306, 1.5195, 1.024617], [8.211023, 0.0, 1.234198], [15.579395, 1.5195, 1.234198], [9.927978, 0.0, 3.423153], [2.559606, 1.5195, 3.423153], [5.085323, 0.0, 3.632734], [12.453695, 1.5195, 3.632734], [14.851254, 0.0, 3.646706], [7.482883, 1.5195, 3.646706], [5.030906, 0.0, 0.027944], [12.399278, 1.5195, 0.027944], [13.108094, 0.0, 4.629407], [5.739723, 1.5195, 4.629407], [14.720306, 0.0, 1.79308], [7.351934, 1.5195, 1.79308], [3.418695, 0.0, 2.864271], [10.787067, 1.5195, 2.864271]]}, "structure_after_relaxing_A": {"symbols": ["O", "O", "O", "O", "O", "O", "O", "O", "O", "O", "O", "O", "Al", "Ga", "Ga", "Ga", "Ga", "Ga", "Ga", "Ga"], "cell": [[14.736743, 0.0, 0.0], [0.0, 3.039, 0.0], [3.432962, 0.0, 4.652883]], "positions": [[3.368711, 0.0, 0.991434], [10.654506, 1.5195, 1.024085], [13.08203, 0.0, 1.016661], [5.683119, 1.5195, 0.95898], [8.193188, -0.0, 1.232656], [15.615507, 1.5195, 1.220274], [9.892253, -0.0, 3.465422], [2.59702, 1.5195, 3.422], [5.134823, 0.0, 3.61963], [12.437249, 1.5195, 3.636368], [14.863628, -0.0, 3.646356], [7.541167, 1.5195, 3.656634], [5.032664, 0.0, 0.010195], [12.402279, 1.5195, 0.020639], [13.109894, -0.0, 4.644942], [5.801501, 1.5195, 4.635885], [14.74413, 0.0, 1.785835], [7.320147, 1.5195, 1.794078], [3.464988, 0.0, 2.856293], [10.758251, 1.5195, 2.89046]]}}, {"material": "β-Al₀.₅In₀.₂₅Ga₁.₂₅O₃", "is_an_ordered_model_of_an_alloy": true, "strains_along_the_cell_vectors_in_the_plane_percent": [-0.81, -0.49], "principal_strains_in_the_plane_percent": [-0.81, -0.49], "strain_along_the_growth_percent": 0.56, "mean_bonds_A": {"In–O": 2.13, "Al–O": 1.953, "Ga–O": 1.993, "Ga–O in tetrahedra": 1.844}, "electronic_permittivity_r2scan": 3.59, "share_of_exact_exchange": 0.278, "orbitals_of_the_edges_r2scan": {"valence": {"O 2p": 0.983, "Ga 3d": 0.01}, "conduction": {"O 2s": 0.295, "O 2p": 0.065, "In 5s": 0.135, "Al 3s": 0.076, "Ga 4s": 0.415, "Ga 4p": 0.009}}, "gap_eV": {"r²SCAN": 3.067, "HSE06": 4.171, "dielectric-dependent hybrid": 5.182, "that hybrid with spin–orbit coupling": 5.183}, "structure_before_relaxing_A": {"symbols": ["O", "O", "O", "O", "O", "O", "O", "O", "O", "O", "O", "O", "In", "Al", "Ga", "Al", "Ga", "Ga", "Ga", "Ga"], "cell": [[14.736743, 0.0, 0.0], [0.0, 3.039, 0.0], [3.447411, 0.0, 4.710045]], "positions": [[3.297545, 0.0, 1.02208], [10.665917, 1.5195, 1.02208], [13.063611, 0.0, 1.03621], [5.695239, 1.5195, 1.03621], [8.222989, 0.0, 1.248162], [15.59136, 1.5195, 1.248162], [9.961166, 0.0, 3.461883], [2.592794, 1.5195, 3.461883], [5.120543, 0.0, 3.673835], [12.488915, 1.5195, 3.673835], [14.88661, 0.0, 3.687966], [7.518238, 1.5195, 3.687966], [5.031177, 0.0, 0.02826], [12.399549, 1.5195, 0.02826], [13.152977, 0.0, 4.681785], [5.784605, 1.5195, 4.681785], [14.73769, 0.0, 1.813368], [7.369318, 1.5195, 1.813368], [3.446465, 0.0, 2.896678], [10.814836, 1.5195, 2.896678]]}, "structure_after_relaxing_A": {"symbols": ["O", "O", "O", "O", "O", "O", "O", "O", "O", "O", "O", "O", "In", "Al", "Ga", "Al", "Ga", "Ga", "Ga", "Ga"], "cell": [[14.736743, 0.0, 0.0], [0.0, 3.039, 0.0], [3.454112, 0.0, 4.717903]], "positions": [[3.11031, 0.0, 1.056234], [10.776393, 1.5195, 0.9615], [13.049876, -0.0, 0.972454], [5.741629, 1.5195, 1.210007], [8.310127, 0.0, 1.256267], [15.54212, 1.5195, 1.235841], [10.129218, -0.0, 3.386073], [2.533009, 1.5195, 3.507521], [5.002428, 0.0, 3.795764], [12.593011, 1.5195, 3.669541], [14.956164, -0.0, 3.687212], [7.335273, 1.5195, 3.676792], [5.019824, -0.0, 0.00072], [12.425003, 1.5195, -0.020959], [13.24002, -0.0, 4.690929], [5.64737, 1.5195, 4.727805], [14.694509, -0.0, 1.818486], [7.435745, 1.5195, 1.824459], [3.382413, 0.0, 2.915677], [10.984115, 1.5195, 2.80671]]}}], "superlattice": {"thicknesses_A": {"β-Al₀.₂₅Ga₁.₇₅O₃": 14.0, "β-Al₀.₅In₀.₂₅Ga₁.₂₅O₃": 14.2}, "atoms_held": [1, 4, 7, 10, 13, 16, 19, 22, 25, 28, 31, 34, 37, 40, 43, 46, 49, 52, 55, 58, 61, 64, 67, 70, 73, 76, 79, 82, 85, 88, 91, 94, 97, 100, 103, 106, 109, 112, 115, 118], "structure_before_relaxing_A": {"symbols": ["O", "O", "O", "O", "O", "O", "O", "O", "O", "O", "O", "O", "O", "O", "O", "O", "O", "O", "O", "O", "O", "O", "O", "O", "O", "O", "O", "O", "O", "O", "O", "O", "O", "O", "O", "O", "Al", "Al", "Al", "Ga", "Ga", "Ga", "Ga", "Ga", "Ga", "Ga", "Ga", "Ga", "Ga", "Ga", "Ga", "Ga", "Ga", "Ga", "Ga", "Ga", "Ga", "Ga", "Ga", "Ga", "O", "O", "O", "O", "O", "O", "O", "O", "O", "O", "O", "O", "O", "O", "O", "O", "O", "O", "O", "O", "O", "O", "O", "O", "O", "O", "O", "O", "O", "O", "O", "O", "O", "O", "O", "O", "In", "In", "In", "Al", "Al", "Al", "Ga", "Ga", "Ga", "Al", "Al", "Al", "Ga", "Ga", "Ga", "Ga", "Ga", "Ga", "Ga", "Ga", "Ga", "Ga", "Ga", "Ga"], "cell": [[14.736743, 0.0, 0.0], [0.0, 3.039, 0.0], [5.924479, 0.0, 28.112358]], "positions": [[3.368711, 0.0, 0.991434], [6.801673, 0.0, 5.644317], [10.234635, 0.0, 10.2972], [10.654506, 1.5195, 1.024085], [14.087468, 1.5195, 5.676968], [2.783687, 1.5195, 10.329851], [13.08203, 0.0, 1.016661], [1.778249, 0.0, 5.669544], [5.211211, 0.0, 10.322427], [5.683119, 1.5195, 0.95898], [9.116081, 1.5195, 5.611863], [12.549043, 1.5195, 10.264746], [8.193188, 0.0, 1.232656], [11.62615, 0.0, 5.885539], [15.059112, 0.0, 10.538422], [0.878764, 1.5195, 1.220274], [4.311726, 1.5195, 5.873157], [7.744688, 1.5195, 10.52604], [9.892253, 0.0, 3.465422], [13.325215, 0.0, 8.118305], [16.758177, 0.0, 12.771188], [2.59702, 1.5195, 3.422], [6.029982, 1.5195, 8.074883], [9.462944, 1.5195, 12.727766], [5.134823, 0.0, 3.61963], [8.567785, 0.0, 8.272513], [12.000747, 0.0, 12.925396], [12.437249, 1.5195, 3.636368], [15.870211, 1.5195, 8.289251], [4.56643, 1.5195, 12.942134], [14.863628, 0.0, 3.646356], [3.559847, 0.0, 8.299239], [6.992809, 0.0, 12.952122], [7.541167, 1.5195, 3.656634], [10.974129, 1.5195, 8.309517], [14.407091, 1.5195, 12.9624], [5.032664, 0.0, 0.010195], [8.465626, 0.0, 4.663078], [11.898588, 0.0, 9.315961], [12.402279, 1.5195, 0.020639], [1.098498, 1.5195, 4.673522], [4.53146, 1.5195, 9.326405], [13.109894, 0.0, 4.644942], [16.542856, 0.0, 9.297825], [5.239075, 0.0, 13.950708], [5.801501, 1.5195, 4.635885], [9.234463, 1.5195, 9.288768], [12.667425, 1.5195, 13.941651], [14.74413, 0.0, 1.785835], [3.440349, 0.0, 6.438718], [6.873311, 0.0, 11.091601], [7.320147, 1.5195, 1.794078], [10.753109, 1.5195, 6.446961], [14.186071, 1.5195, 11.099844], [3.464988, 0.0, 2.856293], [6.89795, 0.0, 7.509176], [10.330912, 0.0, 12.162059], [10.758251, 1.5195, 2.89046], [14.191213, 1.5195, 7.543343], [2.887432, 1.5195, 12.196226], [13.409196, 0.0, 15.014883], [16.863308, 0.0, 19.732786], [5.580677, 0.0, 24.450689], [6.338536, 1.5195, 14.920149], [9.792648, 1.5195, 19.638052], [13.24676, 1.5195, 24.355955], [8.612019, 0.0, 14.931103], [12.066131, 0.0, 19.649006], [15.520243, 0.0, 24.366909], [16.040515, 1.5195, 15.168656], [4.757884, 1.5195, 19.886559], [8.211996, 1.5195, 24.604462], [3.87227, 0.0, 15.214916], [7.326382, 0.0, 19.932819], [10.780494, 0.0, 24.650722], [11.104263, 1.5195, 15.19449], [14.558375, 1.5195, 19.912393], [18.012487, 1.5195, 24.630296], [5.691361, 0.0, 17.344722], [9.145473, 0.0, 22.062625], [12.599585, 0.0, 26.780528], [12.831895, 1.5195, 17.46617], [16.286007, 1.5195, 22.184073], [19.740119, 1.5195, 26.901976], [15.301314, 0.0, 17.754413], [18.755426, 0.0, 22.472316], [7.472795, 0.0, 27.190219], [8.155154, 1.5195, 17.62819], [11.609266, 1.5195, 22.346093], [15.063378, 1.5195, 27.063996], [10.518307, 0.0, 17.645861], [13.972419, 0.0, 22.363764], [17.426531, 0.0, 27.081667], [17.634159, 1.5195, 17.635441], [6.351528, 1.5195, 22.353344], [9.80564, 1.5195, 27.071247], [15.31871, 0.0, 13.959369], [4.036079, 0.0, 18.677272], [7.490191, 0.0, 23.395175], [7.987146, 1.5195, 13.93769], [11.441258, 1.5195, 18.655593], [14.89537, 1.5195, 23.373496], [8.802163, 0.0, 18.649578], [12.256275, 0.0, 23.367481], [15.710387, 0.0, 28.085384], [15.946256, 1.5195, 18.686454], [19.400368, 1.5195, 23.404357], [2.193258, 1.5195, 0.009902], [10.256652, 0.0, 15.777135], [13.710764, 0.0, 20.495038], [17.164876, 0.0, 25.212941], [17.734631, 1.5195, 15.783108], [6.452, 1.5195, 20.501011], [9.906112, 1.5195, 25.218914], [13.681299, 0.0, 16.874326], [17.135411, 0.0, 21.592229], [5.85278, 0.0, 26.310132], [6.546258, 1.5195, 16.765359], [10.00037, 1.5195, 21.483262], [13.454482, 1.5195, 26.201165]]}, "structure_after_relaxing_A": {"symbols": ["O", "O", "O", "O", "O", "O", "O", "O", "O", "O", "O", "O", "O", "O", "O", "O", "O", "O", "O", "O", "O", "O", "O", "O", "O", "O", "O", "O", "O", "O", "O", "O", "O", "O", "O", "O", "Al", "Al", "Al", "Ga", "Ga", "Ga", "Ga", "Ga", "Ga", "Ga", "Ga", "Ga", "Ga", "Ga", "Ga", "Ga", "Ga", "Ga", "Ga", "Ga", "Ga", "Ga", "Ga", "Ga", "O", "O", "O", "O", "O", "O", "O", "O", "O", "O", "O", "O", "O", "O", "O", "O", "O", "O", "O", "O", "O", "O", "O", "O", "O", "O", "O", "O", "O", "O", "O", "O", "O", "O", "O", "O", "In", "In", "In", "Al", "Al", "Al", "Ga", "Ga", "Ga", "Al", "Al", "Al", "Ga", "Ga", "Ga", "Ga", "Ga", "Ga", "Ga", "Ga", "Ga", "Ga", "Ga", "Ga"], "cell": [[14.736743, 0.0, 0.0], [0.0, 3.039, 0.0], [5.924479, 0.0, 28.112358]], "positions": [[3.320016, 0.0, 0.948741], [6.801673, 0.0, 5.644317], [10.216977, -0.0, 10.303227], [10.643979, 1.5195, 1.009808], [14.087468, 1.5195, 5.676968], [2.804797, 1.5195, 10.282088], [13.087076, 0.0, 1.005139], [1.778249, 0.0, 5.669544], [5.197899, -0.0, 10.342694], [5.672756, 1.5195, 0.94418], [9.116081, 1.5195, 5.611863], [12.524234, 1.5195, 10.239737], [8.18127, 0.0, 1.21034], [11.62615, 0.0, 5.885539], [15.073658, -0.0, 10.560629], [0.928475, 1.5195, 1.193027], [4.311726, 1.5195, 5.873157], [7.72921, 1.5195, 10.509001], [9.884369, 0.0, 3.45719], [13.325215, 0.0, 8.118305], [17.004167, 0.0, 12.688431], [2.600939, 1.5195, 3.420625], [6.029982, 1.5195, 8.074883], [9.391429, 1.5195, 12.742461], [5.119044, 0.0, 3.604159], [8.567785, 0.0, 8.272513], [11.886663, -0.0, 12.977628], [12.423338, 1.5195, 3.63796], [15.870211, 1.5195, 8.289251], [4.721011, 1.5195, 12.944382], [14.863739, 0.0, 3.626499], [3.559847, 0.0, 8.299239], [7.092305, -0.0, 12.956482], [7.533307, 1.5195, 3.648357], [10.974129, 1.5195, 8.309517], [14.214012, 1.5195, 12.896516], [5.008193, 0.0, 0.005064], [8.465626, 0.0, 4.663078], [11.878957, 0.0, 9.29877], [12.394274, 1.5195, -0.000725], [1.098498, 1.5195, 4.673522], [4.538133, 1.5195, 9.296926], [13.11041, 0.0, 4.625261], [16.542856, 0.0, 9.297825], [5.355677, -0.0, 13.962224], [5.789458, 1.5195, 4.616078], [9.234463, 1.5195, 9.288768], [12.517525, 1.5195, 14.006951], [14.772519, 0.0, 1.744217], [3.440349, 0.0, 6.438718], [6.874015, -0.0, 11.103841], [7.314148, 1.5195, 1.780788], [10.753109, 1.5195, 6.446961], [14.153858, 1.5195, 11.044079], [3.446575, 0.0, 2.817276], [6.89795, 0.0, 7.509176], [10.256077, -0.0, 12.172184], [10.750763, 1.5195, 2.874808], [14.191213, 1.5195, 7.543343], [3.098311, 1.5195, 12.108577], [13.450938, -0.0, 15.061773], [16.863308, 0.0, 19.732786], [5.596589, 0.0, 24.445895], [6.350044, 1.5195, 14.937773], [9.792648, 1.5195, 19.638052], [13.224116, 1.5195, 24.408468], [8.610536, -0.0, 14.938586], [12.066131, 0.0, 19.649006], [15.529082, 0.0, 24.348018], [16.040365, 1.5195, 15.175298], [4.757884, 1.5195, 19.886559], [8.236635, 1.5195, 24.633682], [3.882865, -0.0, 15.243654], [7.326382, 0.0, 19.932819], [10.767045, 0.0, 24.623921], [11.053857, 1.5195, 15.232222], [14.558375, 1.5195, 19.912393], [18.023777, 1.5195, 24.644115], [5.70388, -0.0, 17.360689], [9.145473, 0.0, 22.062625], [12.357157, -0.0, 26.874446], [12.83154, 1.5195, 17.473261], [16.286007, 1.5195, 22.184073], [19.809034, 1.5195, 26.885902], [15.317742, -0.0, 17.768405], [18.755426, 0.0, 22.472316], [7.581581, 0.0, 27.149849], [8.17453, 1.5195, 17.623221], [11.609266, 1.5195, 22.346093], [14.91142, 1.5195, 27.068113], [10.521761, -0.0, 17.667621], [13.972419, 0.0, 22.363764], [17.324668, 0.0, 27.077748], [17.636134, 1.5195, 17.642594], [6.351528, 1.5195, 22.353344], [9.985488, 1.5195, 27.129351], [15.326839, 0.0, 13.95528], [4.036079, 0.0, 18.677272], [7.50897, -0.0, 23.412188], [7.997686, 1.5195, 13.956331], [11.441258, 1.5195, 18.655593], [14.893046, 1.5195, 23.399177], [8.803499, -0.0, 18.670033], [12.256275, 0.0, 23.367481], [15.595242, 0.0, 28.080703], [15.958465, 1.5195, 18.704091], [19.400368, 1.5195, 23.404357], [2.339554, 1.5195, -0.051845], [10.224317, -0.0, 15.823901], [13.710764, 0.0, 20.495038], [17.159051, 0.0, 25.201552], [17.731025, 1.5195, 15.791796], [6.452, 1.5195, 20.501011], [9.941183, 1.5195, 25.264417], [13.698595, -0.0, 16.916372], [17.135411, 0.0, 21.592229], [5.925776, 0.0, 26.299652], [6.554101, 1.5195, 16.783774], [10.00037, 1.5195, 21.483262], [13.249485, 1.5195, 26.290297]]}}, "run_times": ["r²SCAN relaxation of a strained layer in the DFT code (20 atoms): 32 s on 16 vCPUs (AMD EPYC).", "r²SCAN bands and permittivity of a strained layer in the DFT code (20 atoms): 239 s on 16 vCPUs (AMD EPYC).", "r²SCAN, HSE06, dielectric-dependent hybrid and spin–orbit levels of a strained layer in the DFT code (20 atoms): 39 s on 16 vCPUs (AMD EPYC).", "r²SCAN relaxation of a strained layer in the DFT code (20 atoms): 26 s on 16 vCPUs (AMD EPYC).", "r²SCAN bands and permittivity of a strained layer in the DFT code (20 atoms): 62 s on 16 vCPUs (AMD EPYC).", "r²SCAN, HSE06, dielectric-dependent hybrid and spin–orbit levels of a strained layer in the DFT code (20 atoms): 37 s on 16 vCPUs (AMD EPYC).", "r²SCAN relaxation of the superlattice (120 atoms): 55 s on 16 vCPUs (AMD EPYC)."]}